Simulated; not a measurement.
{"formula": "Rb3NaU3S8", "space_group": "R-3m", "property": "orbital make-up of the electronic states", "method": {"name": "r²SCAN+rVV10, with Löwdin's projections of the states", "program": "our DFT code", "known_error": "In our tests on 61 crystals, our DFT code and VASP agreed within 0.05 eV on a centre and 1 point on a share nine times in ten, but another choice of orbitals often changes a share by 10 to 60% of itself, and typically moves a centre by 0.1 eV, or by 0.3 for an early metal's d and 0.7 for a metal's p."}, "notes": ["Our DFT code projects the states on free atoms' orbitals, made orthogonal by Löwdin's method, and our own script averages over energy, so counts and shares are approximate.", "A shell's centre is the mean energy of the middle 80% of its filled states, over all its element's atoms, and its marks are the means around their 10% and 90% points. Its count includes its share of the bonds, so a formally empty shell has one too.", "Energies are from the valence-band top, and states are counted down to −12 eV, or −17 for Rb 4p, U 6d and S 3p. A shell may have gaps between its marks, so its centre is a mean and needn't be a level. Weight in a distant band can pull a mark far out, and the centre too.", "In reality the 5f states of U are much changed by spin–orbit coupling and by correlation, which are left out, so their figures are only a rough guide.", "The shares of the highest filled and the lowest empty state are means over any states that are degenerate with them. Those within 0.3 eV can differ, since a flatter band nearby can outweigh that state.", "The rest of the states lies in shells that aren't named, such as most elements' outer s, or in no orbital, as between the atoms. Most metals' empty p shells aren't projected on, so their neighbours' counts and shares take in part of that weight.", "The d shell of U is wide enough to take in part of the neighbours' states, so its weight in the filled states can be too high.", "These states are calculated without spin–orbit coupling, which would split Rb 4p.", "The remaining notes are on the crystal's structure and ground state.", "A partly filled 5f shell has several states in r²SCAN, and a calculation can end in one that is up to 0.1 eV per atom above the lowest, with another gap and another ranking of the magnetic orders.", "The ground state's moments on uranium are the spins alone, without the orbital moments that spin–orbit coupling brings. The real moments on uranium, and their order, may be quite different, or they may vanish.", "r²SCAN puts the filled 5f levels of uranium too high and the empty ones too low, so the real gap may be much wider than r²SCAN's.", "r²SCAN+rVV10 can choose the wrong magnetic order, or give one to a crystal that really has none."], "caution": "The crystal's structure or ground state is in some doubt; see the notes after the results.", "structure": {"cell": {"a": 8.135, "c": 22.718}, "sites": [["Rb", "9d", 0.5, 0, 0.5], ["Na", "3a", 0, 0, 0], ["U", "9e", 0.5, 0, 0], ["S", "6c", 0, 0, 0.2682], ["S", "18h", 0.1558, 0.8442, 0.6034]], "relaxed_in": "r²SCAN+rVV10", "starting_structure": "a calculated one from the Alexandria database"}, "values": {"filled_shells": {"Rb 4p": {"electrons_per_atom": 6.0, "centre_eV": -11.64, "lower_mark_eV": -12.2, "upper_mark_eV": -11.4}, "U 6d": {"electrons_per_atom": 2.3, "centre_eV": null, "lower_mark_eV": null, "upper_mark_eV": -2.4}, "U 5f": {"electrons_per_atom": 2.9, "centre_eV": -0.96, "lower_mark_eV": -2.7, "upper_mark_eV": -0.1}, "S 3p": {"electrons_per_atom": 4.7, "centre_eV": -2.82, "lower_mark_eV": -4.0, "upper_mark_eV": -1.8}}, "shares_within_0.3_eV_of_the_valence_band_top_percent": {"U 5f": 85, "S 3p": 6, "U 6d": 6, "the rest": 2}, "shares_within_0.3_eV_of_the_conduction_band_bottom_percent": {"U 5f": 80, "U 6d": 9, "S 3p": 8, "the rest": 3}, "shares_of_the_highest_filled_state_percent": {"U 5f": 92, "S 3p": 6, "the rest": 2}, "shares_of_the_lowest_empty_state_percent": {"U 5f": 86, "U 6d": 8, "S 3p": 3, "the rest": 2}, "other_spins_edge_below_the_valence_band_top_eV": 1.45, "other_spins_edge_above_the_conduction_band_bottom_eV": 0.93, "top_and_bottom_have_opposite_spins": false}, "ground_state": {"method": "r²SCAN+rVV10", "program": "our DFT code", "energy_above_hull_meV_per_atom": 27, "magnetic_order": "ferromagnetic", "kind_of_order_is_decided_in_this_method": false}, "notes_on_the_results": {"notes": ["Part of U 6d lies far down, among the s bands, which pull its lower mark down to −12.7 eV, and can pull its centre too, which comes out at −4.84 eV, so neither is given as a value.", "The highest energy at which Rb 4p holds most of the states is −11.16 eV, and the next band begins 6.45 eV above that.", "The remaining notes are on the crystal's structure and ground state.", "The magnetic order is undecided, since the lowest states are too close to rank with confidence."]}, "run_times": {"this_property": ["Our DFT code, r²SCAN+rVV10 single point with density of states (15 atoms, 5×5×5 k-mesh, 9×9×9 k-mesh for the density of states, spin-polarised): 47 s on 16 vCPUs (AMD EPYC)."]}}